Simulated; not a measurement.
{"series": "Capture at the levels of N_O–Y_Al in α-Al₂O₃", "what_changes": "the charge", "about": "These values are gathered from the members' own records, and the series may have further members that aren't given here. A pair of members is compared in the methods that have both. The methods disagree on it if two put it in opposite orders, each by more than any stated margin, and it's otherwise too close to tell if one is within that margin. Signs are counted likewise. A percentage is null where the mean size is within the margin. Agreement between methods doesn't show that they're right.", "quantities": [{"quantity": "the level above the valence band, in eV", "methods_and_checks": ["DFT, in supercells of 120 to 224 sites, with the screened hybrid HSE06, r²SCAN with 1/ε∞ of exact exchange (DD-r²SCAN), the middle-range hybrid HISS and plain r²SCAN. Each has its own band edges and its own curves, along the line between the two charges' minima. A small v is a vacancy. HSE06's levels passed their lab check, missing 55 measured ones, mostly in Si, Ge and GaN, by 0.13 eV on average (10% of the gap), while HISS's and r²SCAN's failed it. HSE06's differences within a host missed by 0.14 eV, nearly their own mean size, its only three in oxides were about 0.4 eV too shallow, and no gate oxide or silicon nitride was checked."], "members": [{"member": "(+3/+2)", "note": "+2 is never the stable charge. Its own record has further notes. In N_O–Y_Al(+3), N has left its site. The search for starts, in HSE06 or r²SCAN, met a state well under its own lowest N_O–Y_Al(+3), at this charge or another, in which the host had rearranged further or another defect had formed. That state wasn't taken as a start.", "HSE06": 1.16, "DD-r²SCAN": 1.94, "HISS": 1.67, "r²SCAN": 0.16}, {"member": "(0/-1)", "note": "Its own record has further notes.", "HSE06": 3.27, "DD-r²SCAN": 4.47, "HISS": 3.97, "r²SCAN": 2.55}], "agreement": {"margin": 0.03, "all methods": {"on_each_member's_sign": {"disagree": 0}, "on_each_pair's_order": {"disagree": 0}}, "DD-r²SCAN against HSE06": {"on_each_member's_sign": {"disagree": 0}, "on_each_pair's_order": {"disagree": 0}, "mean_difference": 0.99, "mean_absolute_difference_as_percent_of_the_mean_size": 44.7, "mean_absolute_difference_in_changes_between_members_as_percent_of_their_mean_size": 19.9}, "HISS against HSE06": {"on_each_member's_sign": {"disagree": 0}, "on_each_pair's_order": {"disagree": 0}, "mean_difference": 0.605, "mean_absolute_difference_as_percent_of_the_mean_size": 27.3, "mean_absolute_difference_in_changes_between_members_as_percent_of_their_mean_size": 9.0}, "r²SCAN against HSE06": {"on_each_member's_sign": {"disagree": 0}, "on_each_pair's_order": {"disagree": 0}, "mean_difference": -0.86, "mean_absolute_difference_as_percent_of_the_mean_size": 38.8, "mean_absolute_difference_in_changes_between_members_as_percent_of_their_mean_size": 13.3}}}, {"quantity": "the mean of the two charges' relaxation energies, in eV", "methods_and_checks": ["DFT, in supercells of 120 to 224 sites, with the screened hybrid HSE06, r²SCAN with 1/ε∞ of exact exchange (DD-r²SCAN), the middle-range hybrid HISS and plain r²SCAN. Each has its own band edges and its own curves, along the line between the two charges' minima. A small v is a vacancy. These missed their lab check: 20 in HSE06, mostly in GaN, were too large by 0.17 eV on average (53% of their mean), as an offset and not a factor, though changes within a host were good to 28%."], "members": [{"member": "(+3/+2)", "note": "+2 is never the stable charge. Its own record has further notes. In N_O–Y_Al(+3), N has left its site. r²SCAN's rests on an extended curve.", "HSE06": 3.73, "DD-r²SCAN": 4.18, "HISS": 4.26, "r²SCAN": 3.24}, {"member": "(0/-1)", "note": "Its own record has further notes.", "HSE06": 1.32, "DD-r²SCAN": 1.41, "HISS": 1.42, "r²SCAN": 1.26}], "agreement": {"margin": 0.03, "all methods": {"on_each_member's_sign": {"disagree": 0}, "on_each_pair's_order": {"disagree": 0}}, "DD-r²SCAN against HSE06": {"on_each_member's_sign": {"disagree": 0}, "on_each_pair's_order": {"disagree": 0}, "mean_difference": 0.27, "mean_absolute_difference_as_percent_of_the_mean_size": 10.7, "mean_absolute_difference_in_changes_between_members_as_percent_of_their_mean_size": 14.9}, "HISS against HSE06": {"on_each_member's_sign": {"disagree": 0}, "on_each_pair's_order": {"disagree": 0}, "mean_difference": 0.315, "mean_absolute_difference_as_percent_of_the_mean_size": 12.5, "mean_absolute_difference_in_changes_between_members_as_percent_of_their_mean_size": 17.8}, "r²SCAN against HSE06": {"on_each_member's_sign": {"disagree": 0}, "on_each_pair's_order": {"disagree": 0}, "mean_difference": -0.275, "mean_absolute_difference_as_percent_of_the_mean_size": 10.9, "mean_absolute_difference_in_changes_between_members_as_percent_of_their_mean_size": 17.8}}}, {"quantity": "the classical barrier to capturing a hole, in eV, where the level is in the gap and the curves give one under 2.5", "methods_and_checks": ["DFT, in supercells of 120 to 224 sites, with the screened hybrid HSE06, r²SCAN with 1/ε∞ of exact exchange (DD-r²SCAN), the middle-range hybrid HISS and plain r²SCAN. Each has its own band edges and its own curves, along the line between the two charges' minima. A small v is a vacancy. These missed their lab check: half of 16 in HSE06 were 0.12 to 2.3 eV where the measured activation energy is under 0.09, so a high one doesn't show that the real capture is slow."], "members": [{"member": "(+3/+2)", "note": "+2 is never the stable charge. Its own record has further notes. In N_O–Y_Al(+3), N has left its site."}, {"member": "(0/-1)", "note": "Its own record has further notes. r²SCAN's rests on an extended curve."}]}]}